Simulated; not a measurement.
{"formula": "Fe3PtN", "space_group": "Pm-3m", "property": "surface energy and work function", "of": {"face": "(1 1 0)", "terminations": ["FePtN, with 2 Fe at 1.36 Å beneath it as cut", "2 Fe, with FePtN at 1.36 Å beneath it as cut"]}, "method": {"name": "r²SCAN on a slab", "program": "dft", "known_error": "In our r²SCAN tests on four faces of Fe and Ni, work functions were 0.25 to 1.0 eV too low, and Fe's mean surface energy matched measurement; other magnets' are untested."}, "notes": ["The slab was started in the crystal's magnetic order, and no other was tried at the face.", "The surface stress is rough: in our test on one face of a metal, it went from 0.8 to 1.9 N/m with the mesh and the thickness.", "The moments are sizes, for each element's outermost atoms, however deep those lie. Each is within a sphere whose radius is about 0.4 of its atom's shortest bond, so a change in that bond at the face changes the value by that alone.", "The cut breaks 28.7 Fe–Fe (2.72 Å), 28.7 Fe–Pt (2.72 Å) and 9.6 Fe–N (1.92 Å) bonds per nm², for the two new faces together.", "The slab's two sides differ, so its energy and stress are their means, and any pair of numbers is in the order of the terminations.", "The slab is bare and stoichiometric. A learned potential (PET-OMat) chose its cut and starting positions, from which r²SCAN relaxed it, with its middle held. A reconstruction may have been missed, and no other thickness was tried.", "The values leave out spin–orbit coupling.", "The remaining notes are on the crystal's structure and ground state.", "r²SCAN can give a metal moments that are too large, or that the real one lacks, and can choose the wrong order."], "values": {"mean_surface_energy_J_per_m2": 2.12, "work_function_eV": [4.51, 3.87], "mean_tensile_surface_stress_averaged_over_directions_N_per_m": 0.2, "outer_atoms_move_out_from_slab_middle_A": [{"Fe": 0.01, "Pt": -0.2, "N": 0.08}, {"Fe": -0.18}], "moment_within_spheres_of_topmost_atoms_μB": [{"Fe": 2.85, "Pt": 0.44}, {"Fe": 2.9, "Pt": 0.53}], "their_moment_within_spheres_in_the_crystal_μB": [{"Fe": 2.66, "Pt": 0.43}, {"Fe": 2.66, "Pt": 0.43}]}, "structure": {"cell": {"a": 3.847}, "sites": [["Fe", "3c", 0, 0.5, 0.5], ["Pt", "1a", 0, 0, 0], ["N", "1b", 0.5, 0.5, 0.5]], "relaxed_in": "r²SCAN", "starting_structure": "a calculated one from the Materials Project", "slab": {"atoms": 20, "thickness_A": 10.9, "surface_cell": {"a": 3.85, "b": 5.44, "gamma": 90.0}}}, "ground_state": {"method": "r²SCAN", "program": "dft", "energy_above_hull_meV_per_atom": 0, "magnetic_order": "ferromagnetic"}, "notes_on_the_results": {"notes": ["Another cut of this face gives 2.01 J/m²."]}, "run_times": {"this_property": ["The learned potential PET-OMat, first guess at the structure, which DFT may not use (5 atoms): 7 s on 4 vCPUs (Intel Xeon).", "The learned potential PET-OMat, screening and relaxations of candidate slabs, 3 runs (at most 96 atoms): from 32 s (1 face) to 2.1 min (7 faces) on 16 vCPUs, summing to 3.2 min.", "r²SCAN relaxation in a fixed cell, 5 runs (spin-polarised, cell with vacuum): from 33 s (15 atoms, 100 k-points, 5 steps) to 2.5 min (50 atoms, 28 k-points, 6 steps) on 16 vCPUs (AMD EPYC), summing to 6.4 min.", "r²SCAN single point, 7 runs (spin-polarised): from 23 s (15 atoms, 225 k-points, cell with vacuum) to 2.9 min (50 atoms, 60 k-points, cell with vacuum) on 16 vCPUs (AMD EPYC), summing to 8.8 min.", "r²SCAN single point, 3 runs (5 atoms, spin-polarised): from 24 s (3,825 k-points) to 75 s (3,600 k-points) on 4 vCPUs, summing to 2.2 min.", "Together these used 5.1 vCPU-hours.", "These runs were for 5 cuts of its faces together."]}}